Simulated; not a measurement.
{"title": "A matched pair for the selective deposition of Mo: MoCl₅, with AcOH as the inhibitor, on Mo(110) and on Ta₂O₅", "precursor": "MoCl₅ [molybdenum pentachloride]", "inhibitor": "AcOH [acetic acid]", "co-reactant": "H₂ [hydrogen]", "series": ["Selective deposition: MoCl₅ [molybdenum pentachloride], after each inhibitor, on two surfaces. The first is bare Mo(110), and the second is amorphous Ta₂O₅ with 4.7 OH per nm²", "Selective deposition: MoCl₅ [molybdenum pentachloride], after AcOH [acetic acid], on two surfaces. The first is bare Mo(110), and the second is each member in turn"], "method": "Plane-wave PAW DFT, on periodic slabs. Learned potentials quenched any glass and proposed the poses and paths, and r²SCAN+rVV10 refined the lowest, so it gives the structures, bond lengths and charges. The other functionals' energies are single points on those structures, with hybrids only where the slab has a gap. A lower pose or path may exist, and only a few sorts of first reaction were searched. On a layer those were up to three sorts at what is left of the surface, and one attack on the inhibitor.", "known_errors": "Such calculations failed our test of whether they predict a measured selectivity. A kinetic rule, which we fixed beforehand, turned their energies into a call of growth on one surface, on the other, or with no selectivity. It was right for 22 of 50 published cases (44%), where always saying “no selectivity” is right for 25. Of the 25 selective cases it got 6 and had 3 backwards, and it called 9 of the other 25 selective. Where all the functionals agreed it was right for 19 of 38. On 24 further cases it got 11, as does that same guess. This tests the slabs, the energies and that rule together, and says nothing of any one energy's accuracy. The simpler comparisons of rates that are given here weren't tested themselves, and neither they nor the methods' agreement should be read as a forecast of whether or where a film grows. Each surface is one small, ideal patch, which is taken to stay as it is. A rate is that of the most reactive site that was found, however scarce, so a face with few such sites can seem as reactive as one with many. Steps, grain boundaries, dirt, later reactions, the precursor's decomposition in the gas and the growth of nuclei are left out, so a ratio of first steps' rates isn't a film's selectivity. This method's transition states missed our check against measurements: r²SCAN+rVV10 put 18 of 19, mostly of small molecules on silicon and metals, lower against the gas than experiments do, and was off by 0.38 eV on average (76% of their mean size, or 3.7 decades in a rate at 250 °C), and rev-vdW-DF2 by 0.30 eV (59%). A second check judged r²SCAN+rVV10's mean errors by pass marks that we fixed beforehand. Its measurements are mostly of small molecules, and its desorptions mostly of weakly bound ones, near 200 K. The 55 free-energy barriers to desorption from metals were 22% off, mostly too high, which passes, but is no better than guessing one value for all (rev-vdW-DF2 was 30% off, mostly too low, and misses). Without Au and Ag r²SCAN+rVV10's error is 32%, which would miss. The 31 on bare oxides and graphite were 18% off, which passes (rev-vdW-DF2 was 29% off, and misses). The 20 prefactors of desorption were 1.5 decades off, mostly too high, which only just passes, but is no better than guessing one value for all. The 16 free-energy barriers to a first reaction on metals were 26% off, mostly too low, which misses (rev-vdW-DF2 was 26% off, mostly too low, and misses). The 14 free-energy barriers to a layer's decomposition on metals were 51% off, mostly too high, which misses, and is no better than guessing one value for all (rev-vdW-DF2 was 50% off, and misses). The worst was four times too high, in a perfect layer that left its fragments no free site, and 3 more layers gave no value. The 10 chances that a precursor reacts at a collision were 4.2 decades off, too high in 8, which misses, and is no better than guessing one value for all (rev-vdW-DF2 was 4.0 decades off, too high in 8, and misses). About half of those references are our estimates from the dose that saturates a face, whereas the calculation is for its best site. The 12 chances that H₂ or CH₄ reacts at a collision with a metal were 1.6 decades off, too high in 12, which passes (rev-vdW-DF2 was 1.0 decades off, too high in 10, and passes). The 43 full layers' densities were 27% off, which misses. On metals the outcome was right for 42 of 43 molecules that react on heating, and 18 of 27 that leave whole, which misses. Another 5 of its slowest cases hadn't ended. No rate was checked for a precursor of Mo, Ru or Hf, on a native oxide, or for any precursor on a layer. The Ta₂O₅ slab isn't in its lowest form. The values here count from the slab as it was prepared, unless they say otherwise.", "definitions": "Energies are electronic ones, in eV, with no zero-point term. A binding energy, a top and a reaction energy count from the surface and the molecule apart, and are negative where they lie lower. A reaction's top is its highest saddle, or what stands in for one, and its products may lie higher still. Its barrier is that top above the whole molecule's bound state, as it's given. No barrier was searched between that state and the gas or a path's start, so the desorption barrier is taken as the binding's size. A reaction's values are those of the site where its path was followed, and its product may lie lower at another. A table of the fastest reaction's rates takes each method's own fastest at each temperature. But on a layer each reaction's way in from the gas was followed too, and gives the top where it's the harder step. A layer's loss counts from the intact layer, with any co-reactant apart. It's that of one of the better-held molecules, so a weaker one may go sooner, and the last ones later. A method that has no value for it is given r²SCAN+rVV10's in the fates. Those and the uptakes are a freshly dosed layer's, before any co-reactant. A star marks what is bound to the surface, and ·H a molecule or ligand that has taken up a hydrogen.", "rates": {"about": "Rates are by transition-state theory, from each named method's energies on r²SCAN+rVV10's structures, with a value for each temperature. The spread is the range of the methods' logarithms. rev-vdW-DF2 and optB88-vdW are close kin, so their agreement shows little. Gases are ideal, with their translation, rigid rotation, symmetry number and spin. Calculated vibrations are r²SCAN+rVV10's harmonic ones, of the whole molecule and of the surface's light atoms that it engages. A small imaginary one counts as real, and any under 50 cm⁻¹ is raised to that. Vibrations from the clean face are r²SCAN+rVV10's harmonic ones for the same sort of state without the inhibitor, so they leave out any entropy that crowding takes. Estimated vibrations come from a rule of ours, which turns a gas's rigid motions into soft vibrations and is fitted to calculated ones, so their prefactors are only typical ones. On 919 calculated states, most of them outside that fit, it misses the free energy's thermal part by 12% on average (about 13-fold in a rate at 280 °C), and by far more with bulky ligands, so it's shifted to match a like calculated state where there is one. Every site is taken to cover 0.2 nm², to match the calculated one, to ignore its neighbours and to trap each molecule that strikes it while it's empty. Desorption follows from that by detailed balance. “At once” marks a constant over kT/h, about 10¹³ s⁻¹, where this theory fails and no spread is given. A reaction's rate is how fast an unreacted site is converted for good, if that were its only reaction. A product can fall back until its by-product leaves, or until a further step uses it up, which is assumed to take a second. Only the time that a site spends unreacted is counted, so a rate can exceed that step's. A reaction with no barrier, whose product lies below the bound molecule, is taken straight from the gas, with no wait as that molecule, so its rate is an upper limit. A layer's group that leaves as a molecule counts as lost only once it's in the gas. An H atom that splits off an arriving molecule on a metal is assumed not to return. The rate includes the wait for a molecule, so it can't exceed the collisions, and methods that all reach that limit may still differ on the barrier. Tunnelling, other conformers and a weakly bound molecule's free gliding are left out, so the spread isn't the whole error. These are single steps on an ideal face, and not rates of growth.", "celsius": [250, 400, 550], "pressures_Pa": {"precursor": 10, "inhibitor": 100, "co-reactant": 100}}, "surfaces": {"Mo(110)": {"is": "bare Mo(110)", "work_function_eV": {"r²SCAN+rVV10": 4.74}}, "Ta₂O₅": {"is": "amorphous Ta₂O₅ with 4.7 OH per nm²", "note": "This is one patch of 1.3 nm² of one glass, whose sites differ from each other and from other patches'.", "slab's_band_edges_from_the_vacuum_eV": {"r²SCAN+rVV10": {"highest_filled": -6.63, "lowest_empty": -2.87}, "HSE06-D3(BJ)": {"highest_filled": -7.41, "lowest_empty": -2.54}}}}, "precursor_on_the_clean_surfaces": {"Mo(110)": {"doubts": ["Some of these results are doubtful; see the notes after them."], "whole_molecule": {"held_by": "4 bonds between its Mo and the face's Mo and 8 bonds between its Cl and the face's Mo", "shortest_distances_Å": {"its Mo to the face's Mo": 2.58, "its Cl to the face's Mo": 2.41}, "its_most_stretched_bond": "Mo–Cl, by 16%", "bader_charge_of_the_bound_molecule_e": -1.8, "binding_energy_eV": {"r²SCAN+rVV10": -6.78, "rev-vdW-DF2": -6.31, "optB88-vdW": -6.23, "spread": "0.55 eV (8%)"}, "vibrations": "calculated"}, "fastest_reaction_by_r²SCAN+rVV10_at_400_C": {"equation": "MoCl₅ → MoCl₄* + Cl*", "doubts": ["Some of these results are doubtful; see the notes after them."], "sort": "scission of its Mo–Cl bond", "bader_charge_of_the_gas's_atoms_at_its_end_e": -2.19, "reaction_energy_eV": {"r²SCAN+rVV10": -7.56, "rev-vdW-DF2": -6.98, "optB88-vdW": -6.85, "spread": "0.71 eV (9%)"}, "vibrations": "calculated", "notes_on_the_results": {"doubts": ["No barrier was found on the path to its product, so its rate is an upper limit."]}}, "notes_on_the_results": {"doubts": ["The search for poses also met a reacted state (MoCl₅ → MoCl₃* + Cl* + Cl*) at about -7.7 eV in r²SCAN+rVV10, below the bound molecule and every product on the surface that is given. No path to it is given, so the molecule may be held more firmly than these values and rates suggest."]}}}, "inhibitor_on_the_clean_surfaces": {"Mo(110)": {"doubts": ["Some of these results are doubtful; see the notes after them."], "whole_molecule": {"held_by": "1 bond between its C and the face's Mo and 4 bonds between its O and the face's Mo", "shortest_distances_Å": {"its C to the face's Mo": 2.16, "its O to the face's Mo": 2.13}, "its_most_stretched_bond": "C–O, by 20%", "bader_charge_of_the_bound_molecule_e": -1.01, "binding_energy_eV": {"r²SCAN+rVV10": -1.94, "rev-vdW-DF2": -1.69, "optB88-vdW": -1.72, "spread": "0.25 eV (13%)"}, "vibrations": "calculated", "desorption": {"log10_prefactor_per_second_at_400_C": 18.4, "log10_rate_constant_per_second": {"r²SCAN+rVV10": [0.3, 4.4, 6.9], "rev-vdW-DF2": [2.8, 6.3, 8.5], "optB88-vdW": [2.5, 6.1, 8.3], "spread": [2.5, 1.9, 1.6]}}}, "fastest_reaction_by_r²SCAN+rVV10_at_400_C": {"equation": "AcOH → C₂H₃O* + O* + H*, in which further bonds part too", "sort": "scission of its O–H bond", "lengths_at_its_top_Å": {"O–H, parting": 1.26}, "bader_charge_of_the_gas's_atoms_at_its_end_e": -2.68, "vibrations": "calculated", "log10_prefactor_per_second_at_400_C": 13.2, "notes_on_the_results": {"doubts": ["Bonds other than its own changed too, and the energies include that."]}}, "other_reactions": [{"equation": "AcOH → C₂H₃O₂* + H*, by C–H scission", "doubts": ["Some of these results are doubtful; see the notes after them."], "notes_on_the_results": {"doubts": ["Its reaction energy is that of a lower form of the product, to which no way was calculated."]}}], "notes_on_the_results": {"doubts": ["The bound molecule has a bond far longer than in the gas (C–O, by 20%), so it's only loosely called whole."]}}, "Ta₂O₅": {"cell": "1.27 nm², 102 atoms before the gas, 1×1 k-points and 540 eV", "whole_molecule": {"held_by": "1 bond between its O and the face's Ta and 1 hydrogen bond between its H and the face's O", "shortest_distances_Å": {"its O to the face's Ta": 2.16, "its H to the face's O": 1.44}, "its_most_stretched_bond": "O–H, by 10%", "bader_charge_of_the_bound_molecule_e": 0.02, "binding_energy_eV": {"r²SCAN+rVV10": -1.56, "rev-vdW-DF2": -1.42, "optB88-vdW": -1.59, "HSE06-D3(BJ)": -1.51, "ωB97M-V": -1.53, "spread": "0.17 eV (11%)"}, "vibrations": "calculated", "desorption": {"log10_prefactor_per_second_at_400_C": 17.9, "log10_rate_constant_per_second": {"r²SCAN+rVV10": [3.6, 6.8, 8.8], "rev-vdW-DF2": [5.0, 7.9, 9.7], "optB88-vdW": [3.3, 6.6, 8.7], "HSE06-D3(BJ)": [4.1, 7.2, 9.1], "ωB97M-V": [3.9, 7.0, 9.0], "spread": [1.7, 1.3, 1.0]}}}, "fastest_reaction_by_r²SCAN+rVV10_at_400_C": {"equation": "OH* + AcOH → OAc* + H₂O (one of its paths)", "doubts": ["Its top is the highest structure on the lowest way through all that DFT's search calculated, and may be no true saddle.", "Its rate, and any one energy for its whole equation, let the by-product leave as the product takes its settled form, which has more bonds to the face. No barrier to that was searched for, so the rate is an upper limit.", "Some of these results are doubtful; see the notes after them."], "sort": "condensation of its O–H with the face's O–H group", "lengths_at_its_top_Å": {"O–H, parting": 1.18, "H–O, forming": 1.23, "Ta–O, forming": 2.1}, "vibrations": "calculated and estimated", "log10_prefactor_per_second_at_400_C": 12.5, "notes_on_the_results": {"doubts": ["An approximate top stands in for its transition state, so its rate is rough."]}}, "other_reactions": [{"equation": "AcOH → OAc* + H*, by O–H scission", "notes_on_the_results": {"doubts": ["At 400 °C its product mostly falls back."]}}, {"equation": "OH* + AcOH → OAc* + H₂O (one of its paths)", "doubts": ["Some of these results are doubtful; see the notes after them."], "notes_on_the_results": {"doubts": ["Its top has no imaginary vibration among the atoms that were moved, so it's very flat, or needs more of the face to move.", "Its saddle is that of one stage of the reaction, and wasn't joined to the reactants and the product, so a higher one may lie on the way."]}}]}}, "inhibitor_layers": {"Mo(110)": {"form": "a layer of C₂H₃O and O from AcOH, held by C–Mo and O–Mo bonds (AcOH → C₂H₃O* + O* + ½ H₂)", "doubts": ["Some of these results are doubtful; see the notes after them."], "molecules_in_the_cell": 6, "molecules_per_nm2": 3.9, "height_Å": 3.7, "bonds_to_the_face_of_its_largest_fragment": {"C–Mo": {"for_each_molecule": 2.8, "mean_Å": 2.27}, "O–Mo": {"for_each_molecule": 2.7, "mean_Å": 2.21}}, "share_of_the_face_hidden_from_above": 0.85, "widest_opening_from_above_Å": 1.7, "widest_opening_with_one_missing_Å": 2.7, "energy_of_adding_the_first_eV": {"r²SCAN+rVV10": -3.98, "rev-vdW-DF2": -3.7, "optB88-vdW": -3.73, "spread": "0.28 eV (7%)"}, "loss_by_heat": {"equation": "C₂H₃O* → CH₃* + CO*", "doubts": ["An acid's layer on a metal may also decompose by C–O or C–H scission, which wasn't searched, and so may go far sooner than this.", "Some of these results are doubtful; see the notes after them."], "vibrations": "calculated and estimated", "notes_on_the_results": {"doubts": ["By r²SCAN+rVV10 at 400 °C its product mostly falls back, so its rate of crossing is an upper limit on its decomposing by this path.", "In C₂H₃O* → CH₃* + CO* nothing was followed to the gas. Its products lie where the path ended, which may be far above their lowest places. So the molecule may decompose nearly as fast as it crosses that top."]}}, "loss_by_H₂": {"equation": "C₂H₃O* + H₂ → C₂H₄O + H*", "doubts": ["Some of these results are doubtful; see the notes after them."], "vibrations": "calculated", "notes_on_the_results": {"doubts": ["The layer is crowded, in that its weakest molecule gains 1.1 eV less than a lone one in r²SCAN+rVV10. Any one molecule's loss can relieve that, so a fast loss may only thin the layer."]}}, "notes_on_the_results": {"doubts": ["A lone molecule's first product reacted further as DFT relaxed it, and the layer is of what it became. In a crowded layer that might not happen."]}}, "Ta₂O₅": {"form": "a layer of C₂H₃O₂ from AcOH, held by O–Ta bonds, in place of some of the face's OH (AcOH + OH* → C₂H₃O₂* + H₂O)", "molecules_in_the_cell": 5, "molecules_per_nm2": 3.9, "height_Å": 2.2, "bonds_to_the_face": {"O–Ta": {"for_each_molecule": 1.4, "mean_Å": 2.11}, "C–Ta": {"for_each_molecule": 0.4, "mean_Å": 2.54}}, "hydrogen_bonds": {"its O–H to the face's O": {"for_each_molecule": 0.2, "mean_Å": 1.62}}, "share_of_the_face_hidden_from_above": 0.69, "widest_opening_from_above_Å": 3.2, "widest_opening_with_one_missing_Å": 5.7, "energy_of_adding_the_first_eV": {"r²SCAN+rVV10": -0.51, "rev-vdW-DF2": -0.48, "optB88-vdW": -0.57, "HSE06-D3(BJ)": -0.61, "ωB97M-V": -0.53, "spread": "0.13 eV (25%)"}, "loss_by_heat": {"equation": "AcOH* → AcOH", "doubts": ["Some of these results are doubtful; see the notes after them."], "vibrations": "calculated and estimated", "notes_on_the_results": {"doubts": ["Its top has no imaginary vibration among the atoms that were moved, so it's very flat, or needs more of the face to move.", "Its saddle is very loose, or another motion's.", "The step AcOH* → AcOH uses up a cell's 1 remaining acidic H, so by itself it can take at most 1 of its 5 molecules, and only thins the layer.", "The layer is crowded, in that its weakest molecule gains up to 0.5 eV less than a lone one in r²SCAN+rVV10. Any one molecule's loss can relieve that, so a fast loss may only thin the layer."]}}, "loss_by_H₂": {"equation": "C₂H₃O₂* + H₂ → AcOH + H*", "doubts": ["Some of these results are doubtful; see the notes after them."], "vibrations": "calculated", "notes_on_the_results": {"doubts": ["This is of H₂'s binding. The face has rearranged under the bound molecule, in that 1 of its Ta–O bonds parted. The binding includes that, and no barrier to it was searched for.", "The layer is crowded, in that its weakest molecule gains up to 0.5 eV less than a lone one in r²SCAN+rVV10. Any one molecule's loss can relieve that, so a fast loss may only thin the layer."]}}}}, "precursor_on_a_full_layer": {"Mo(110)": {"note": "These take the layer as given, though r²SCAN+rVV10 doesn't show it to stay at 250 or 400 or 550 °C.", "cell": "1.54 nm², with 130 atoms in the slab and its layer, 2×2 k-points and a cutoff of 540 eV", "not_searched": ["No further reaction was searched, since in the learned potential the precursor reacts freely with the face itself."], "whole_molecule": {"held_by": "bonding of its Cl to the face's Mo and bonding of its Mo to an inhibitor's O", "shortest_distances_Å": {"its Mo to an inhibitor's O": 2.19, "its Cl to the face's Mo": 2.52}, "height_of_its_Mo_above_the_undisturbed_layer's_highest_heavy_atom_Å": 0.3, "bader_charge_of_the_bound_molecule_e": -0.99, "binding_energy_eV": {"r²SCAN+rVV10": -2.48, "rev-vdW-DF2": -1.78, "optB88-vdW": -2.01, "spread": "0.70 eV (28%)"}, "vibrations": "estimated", "desorption": {"log10_prefactor_per_second_at_400_C": 18.1, "log10_rate_constant_per_second": {"r²SCAN+rVV10": [-4.6, 0.5, 3.7], "rev-vdW-DF2": [2.2, 5.8, 8.0], "optB88-vdW": [0.0, 4.1, 6.6], "spread": [6.8, 5.3, 4.3]}}}, "fastest_reaction_by_r²SCAN+rVV10_at_400_C": {"equation": "MoCl₅ → its products* (Mo–Cl parted)", "doubts": ["Some of these results are doubtful; see the notes after them."], "sort": "the reaction of a pose as DFT relaxed it", "vibrations": "estimated", "notes_on_the_results": {"doubts": ["No barrier was found on the path to its product, so its rate is an upper limit.", "That nothing hinders its way from the gas is the learned potential's finding alone."]}}}, "Ta₂O₅": {"note": "These take the layer as given, though r²SCAN+rVV10 doesn't show it to stay at 250 or 400 or 550 °C.", "cell": "1.27 nm², with 127 atoms in the slab and its layer, 1×1 k-points and a cutoff of 540 eV", "doubts": ["Some of these results are doubtful; see the notes after them."], "not_searched": ["The layer leaves no site for exchange of its Cl with the face's O–H."], "whole_molecule": {"held_by": "bonding of its Mo to an inhibitor's O", "shortest_distances_Å": {"its Mo to an inhibitor's O": 2.03}, "height_of_its_Mo_above_the_undisturbed_layer's_highest_heavy_atom_Å": -0.1, "bader_charge_of_the_bound_molecule_e": -0.22, "binding_energy_eV": {"r²SCAN+rVV10": -1.47, "rev-vdW-DF2": -1.26, "optB88-vdW": -1.51, "HSE06-D3(BJ)": -1.54, "spread": "0.28 eV (19%)"}, "vibrations": "estimated", "desorption": {"log10_prefactor_per_second_at_400_C": 17.4, "log10_rate_constant_per_second": {"r²SCAN+rVV10": [4.5, 7.4, 9.2], "rev-vdW-DF2": [6.4, 8.9, 10.4], "optB88-vdW": [4.0, 7.0, 8.9], "HSE06-D3(BJ)": [3.8, 6.8, 8.7], "spread": [2.6, 2.1, 1.7]}}}, "notes_on_the_results": {"doubts": ["D3's coefficients for Mo switch near these structures, by a step of about 0.09 eV for each such atom, so HSE06-D3(BJ)'s values are less sure."]}}}, "precursor_on_a_layer_with_one_molecule_missing": {"Mo(110)": {"note": "These take the layer as given, though r²SCAN+rVV10 doesn't show it to stay at 250 or 400 or 550 °C.", "cell": "1.54 nm², with 123 atoms in the slab and its layer, 2×2 k-points and a cutoff of 540 eV", "not_searched": ["No further reaction was searched, since in the learned potential the precursor reacts freely with the face itself."], "whole_molecule": {"held_by": "bonding of its Mo to an inhibitor's O, bonding of its Cl to the face's Mo and bonding of its Mo to the face's Mo", "shortest_distances_Å": {"its Cl to the face's Mo": 2.54, "its Mo to an inhibitor's O": 2.09}, "height_of_its_Mo_above_the_undisturbed_layer's_highest_heavy_atom_Å": 0.0, "bader_charge_of_the_bound_molecule_e": -1.25, "binding_energy_eV": {"r²SCAN+rVV10": -4.06, "rev-vdW-DF2": -3.1, "optB88-vdW": -3.27, "spread": "0.96 eV (24%)"}, "vibrations": "estimated", "desorption": {"log10_prefactor_per_second_at_400_C": 18.1, "log10_rate_constant_per_second": {"r²SCAN+rVV10": [-19.8, -11.3, -6.0], "rev-vdW-DF2": [-10.5, -4.1, -0.1], "optB88-vdW": [-12.2, -5.4, -1.1], "spread": [9.3, 7.2, 5.9]}}}, "fastest_reaction_by_r²SCAN+rVV10_at_400_C": {"equation": "MoCl₅ → MoCl₄* + Cl*", "doubts": ["Some of these results are doubtful; see the notes after them."], "sort": "scission of its Mo–Cl bond", "vibrations": "from the clean face and estimated", "notes_on_the_results": {"doubts": ["No barrier was found on the path to its product, so its rate is an upper limit.", "That nothing hinders its way from the gas is the learned potential's finding alone.", "The search moved inhibitors by up to 1.6 Å across the face, and the energies include that. No barrier to those moves was calculated, so the layer may block more than this shows."]}}, "other_reactions": [{"equation": "MoCl₅ → its products* (Mo–Cl parted)", "doubts": ["Some of these results are doubtful; see the notes after them."], "notes_on_the_results": {"doubts": ["No barrier was found.", "At 400 °C its product mostly falls back.", "That nothing hinders its way from the gas is the learned potential's finding alone."]}}]}, "Ta₂O₅": {"note": "These take the layer as given, though r²SCAN+rVV10 doesn't show it to stay at 250 or 400 or 550 °C.", "cell": "1.27 nm², with 122 atoms in the slab and its layer, 1×1 k-points and a cutoff of 540 eV", "whole_molecule": {"held_by": "bonding of its Mo to an inhibitor's O and bonding of its Cl to the face's Ta", "shortest_distances_Å": {"its Cl to the face's Ta": 3.01, "its Mo to an inhibitor's O": 2.02}, "height_of_its_Mo_above_the_undisturbed_layer's_highest_heavy_atom_Å": -1.6, "bader_charge_of_the_bound_molecule_e": -0.2, "binding_energy_eV": {"r²SCAN+rVV10": -1.72, "rev-vdW-DF2": -1.4, "optB88-vdW": -1.72, "HSE06-D3(BJ)": -1.81, "spread": "0.41 eV (24%)"}, "vibrations": "estimated", "desorption": {"log10_prefactor_per_second_at_400_C": 17.3, "log10_rate_constant_per_second": {"r²SCAN+rVV10": [0.6, 4.3, 6.7], "rev-vdW-DF2": [3.7, 6.7, 8.6], "optB88-vdW": [0.6, 4.4, 6.7], "HSE06-D3(BJ)": [-0.3, 3.7, 6.1], "spread": [4.0, 3.0, 2.5]}}}, "fastest_reaction_by_r²SCAN+rVV10_at_400_C": {"equation": "O–H* + MoCl₅ → O–MoCl₄* + HCl", "doubts": ["Some of these results are doubtful; see the notes after them."], "sort": "exchange of its Cl with the face's O–H", "lengths_at_its_top_Å": {"O–H, parting": 1.24, "H–Cl, forming": 1.53, "Mo–O, forming": 1.85}, "desorption_barrier_of_the_by_product_eV": {"r²SCAN+rVV10": 0.29, "rev-vdW-DF2": 0.28, "optB88-vdW": 0.33, "HSE06-D3(BJ)": 0.32, "spread": "0.05 eV (17%)"}, "vibrations": "calculated and estimated", "log10_prefactor_per_second_at_400_C": 13.2, "notes_on_the_results": {"doubts": ["Other bonds changed too, or an inhibitor was pushed up, and the energies include that."]}}, "other_reactions": [{"equation": "MoCl₅ → MoCl₄* + Cl*", "notes_on_the_results": {"doubts": ["At 400 °C its product mostly falls back."]}}, {"equation": "[C₂H₃O₂]* + MoCl₅ → Cl* + [C₂H₃O₂]MoCl₄*, where the inhibitor's group is in square brackets", "doubts": ["Some of these results are doubtful; see the notes after them."], "notes_on_the_results": {"doubts": ["At 400 °C its product mostly falls back.", "Its saddle wasn't followed down to the reactants and the products.", "Other bonds changed too, or an inhibitor was pushed up, and the energies include that."]}}]}}, "run_times": {"about": "Measured hours of all the calculations that this pair draws on, most of which other records share. A card is a GPU.", "programs": ["dft", "dft", "PET-MAD-S 1.6.0", "simple-dftd3 1.7"], "r²SCAN+rVV10": {"core_hours": 1392.91, "card_hours": 0.12}, "rev-vdW-DF2": {"core_hours": 162.87}, "optB88-vdW": {"core_hours": 148.05}, "HSE06-D3(BJ)": {"core_hours": 142.82, "card_hours": 0.21}, "ωB97M-V": {"core_hours": 122.1, "card_hours": 0.34}, "searches, and other runs": {"core_hours": 478.08, "card_hours": 0.33}}}